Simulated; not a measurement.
{"formula": "CsVF4", "space_group": "P2/c", "property": "refractive index and optical absorption", "method": {"name": "r²SCAN+U by independent particles, moved to HSE06's gap, without excitons, local fields, phonons or spin–orbit coupling", "program": "dft", "known_error": "We have no test on magnets, and in our tests on 54 other crystals with direct gaps over 1.2 eV, it missed the refractive index measured below the gap by 3% on average."}, "notes": ["In a magnet one shift for all transitions is crude, and those within an ion's own shell, which colour many such crystals, are missing.", "The onsets share the error of HSE06's gap. In our tests on 44 magnetic insulators of 3d metals, HSE06 missed the measured gap, mostly an edge of absorption, by 0.7 eV on average, and was usually too wide.", "The remaining notes are on the crystal's structure and ground state.", "In our tests on five chlorides and bromides, the gap in r²SCAN with a U was up to 1.5 eV too narrow. We have tested no fluoride, whose gap may be several eV too narrow.", "r²SCAN+U can choose the wrong magnetic order, or give one to a crystal that really has none.", "With a U, an order of the d orbitals can distort a crystal far more than it really does."], "caution": "Some of these results are doubtful; see the notes after them.", "structure": {"cell": {"a": 7.757, "b": 6.568, "c": 10.971, "beta": 134.73}, "sites": [["Cs", "2e", 0, 0.4513, 0.25], ["Cs", "2f", 0.5, 0.5194, 0.25], ["V", "2a", 0, 0, 0], ["V", "2d", 0.5, 0, 0], ["F", "4g", 0.014, 0.2845, 0.9848], ["F", "4g", 0.2066, 0.0284, 0.2451], ["F", "4g", 0.2952, 0.0439, 0.5402], ["F", "4g", 0.4552, 0.2841, 0.987]], "relaxed_in": "r²SCAN+U (U = 1 eV on V)", "starting_structure": "a calculated one from the Materials Project"}, "values": {"refractive_index_at_long_wavelengths": 1.54, "electronic_permittivity": 2.38, "refractive_index_at_589_nm": 1.56, "refractive_index_at_589_nm_by_polarisation": {"nearly perpendicular to the bc plane": 1.54, "at 5° from c": 1.55, "along b": 1.58}, "birefringence_at_long_wavelengths": 0.047, "birefringence_at_589_nm": 0.049, "abbe_number": 64, "onset_of_direct_absorption_at_1_per_μm_eV": 4.85, "onset_above_band_gap_eV": 1.22, "onset_of_direct_absorption_at_10_per_μm_eV": 4.88, "direct_absorption_at_589_nm_per_μm": 0, "efficiency_of_an_ideal_solar_cell_0.5_μm_thick_by_direct_absorption_percent": 0.1}, "ground_state": {"method": "r²SCAN+U", "program": "dft", "energy_above_hull_meV_per_atom": 0, "magnetic_order": "antiferromagnetic", "kind_of_order_is_decided_in_this_method": false}, "notes_on_the_results": {"notes": ["Every transition is moved up by 1.77 eV, which makes the least direct gap 3.64 eV, as in HSE06. That is also its band gap, to within 0.02 eV.", "The transition across r²SCAN+U's least direct gap is forbidden or nearly so: its Kane energy 2|p|²/m is under 0.01 eV. No transition at that point up to 3.0 eV higher has a mean Kane energy of 1 eV.", "Direct absorption that is under 1 per μm, but can still matter in a thick piece, begins at the least direct gap of 3.64 eV.", "Some polarisation reaches 1 per μm at 4.84 eV, but from 4.99 to 6.10 eV none does, and only at 7.02 eV do they all. The first polarisation lies at 3° from a and the last along b, 90° apart. In between, the strongest absorption falls back to 0.05 per μm, at 5.02 eV.", "Up to 11 eV, the mean ε₂, smoothed, has 5 peaks, of which the lowest in energy and the most prominent are 0.32 at 4.9 eV, 1.3 at 7.4 eV, 1.3 at 8.7 eV and 1.7 at 10.0 eV.", "A weaker band lies below the main absorption, and the onset at 1 per μm may be either's.", "The remaining notes are on the crystal's structure and ground state.", "The crystal's structure is within 0.1 Å of space group Pmmn.", "The crystal's relaxation began in space group Pmmn with 24 atoms in the primitive cell, and didn't keep that symmetry.", "The magnetic order is undecided, since the lowest states are too close to rank with confidence."]}, "run_times": {"this_property": ["HSE06 single point with band energies (48 atoms, 8 k-points, bands at 4 k-points, spin-polarised): 2.9 min on 32 vCPUs (AMD EPYC).", "r²SCAN+U single point with independent-particle optics, 2 runs (48 atoms, 60 k-points, spin-polarised): 5.5 min (1 k-point for the optics, 111 empty bands) and 1.7 h (200 empty bands) on 16 vCPUs (AMD EPYC).", "Together these used 30 vCPU-hours."]}}